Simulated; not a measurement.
{"formula": "BaSr3Ag", "space_group": "P2_1/m", "property": "orbital make-up of the electronic states", "method": {"name": "r²SCAN, with Löwdin's projections of the states", "program": "our DFT code", "known_error": "In our tests on 61 crystals, our DFT code and VASP agreed within 0.05 eV on a centre and 1 point on a share nine times in ten, but another choice of orbitals often changes a share by 10 to 60% of itself, and typically moves a centre by 0.1 eV, or by 0.3 for an early metal's d and 0.7 for a metal's p."}, "notes": ["Our DFT code projects the states on free atoms' orbitals, made orthogonal by Löwdin's method, and our own script averages over energy, so counts and shares are approximate.", "A shell's centre is the mean energy of the middle 80% of its filled states, over all its element's atoms, and its marks are the means around their 10% and 90% points. Its count includes its share of the bonds, so a formally empty shell has one too.", "Energies are from the Fermi level, and states are counted down to −12 eV, or −17 for Ba 5p. A shell may have gaps between its marks, so its centre is a mean and needn't be a level. Weight in a distant band can pull a mark far out, and the centre too.", "Densities of states are of both spins, and are converged to about 5%, except beside narrow peaks and in dips. Those at the Fermi level are averaged over about 0.1 eV, so beside a steep edge they take in its tail.", "The rest of the states lies in shells that aren't named, such as most elements' outer s, or in no orbital, as between the atoms. Most metals' empty p shells aren't projected on, so their neighbours' counts and shares take in part of that weight.", "The empty d shells of Ba and Sr are projected on for the shares, and not for the counts.", "The d shells of Ba and Sr are wide enough to take in part of the neighbours' states, so their weight at the Fermi level can be too high.", "These states are calculated without spin–orbit coupling, which would split Ba 5p."], "caution": "The crystal's structure or ground state is in some doubt; see the notes after the results.", "values": {"filled_shells": {"Ba 5p": {"electrons_per_atom": 6.0, "centre_eV": -14.78, "lower_mark_eV": -14.8, "upper_mark_eV": -14.7}, "Ag 4d": {"electrons_per_atom": 9.9, "centre_eV": -5.09, "lower_mark_eV": -5.2, "upper_mark_eV": -5.0}}, "states_at_the_fermi_level_per_eV_per_atom": 0.99, "mean_states_per_eV_per_atom_in_ranges_from_the_fermi_level": {"−1.5 to 0 eV": 0.72, "−0.3 to 0 eV": 0.86, "0 to 0.3 eV": 1.24, "0 to 1.5 eV": 1.44}, "shares_at_the_fermi_level_percent": {"Sr 4d": 51, "Ba 5d": 25, "the rest": 24}, "states_at_the_fermi_level_per_eV_per_atom_of_its_element": {"Ba 5d": 1.24, "Sr 4d": 0.84, "Ag 4d": 0.023}}, "structure": {"cell": {"a": 6.704, "b": 8.745, "c": 8.541, "beta": 99.38}, "sites": [["Ba", "2e", 0.0227, 0.25, 0.0878], ["Sr", "2e", 0.9219, 0.25, 0.5694], ["Sr", "4f", 0.4631, 0.0148, 0.7498], ["Ag", "2e", 0.3699, 0.25, 0.4541]], "relaxed_in": "r²SCAN", "starting_structure": "a calculated one from the Alexandria database"}, "ground_state": {"method": "r²SCAN", "program": "our DFT code", "energy_above_hull_meV_per_atom": 48, "magnetic_order": "none"}, "notes_on_the_results": {"notes": ["Within 1.5 eV of the Fermi level the density of states, per eV and atom and averaged over about 0.1 eV, is highest (1.97) at +0.50 eV. Within 1.5 eV of the Fermi level it is lowest (0.57) at the lower end of that range.", "The remaining notes are on the crystal's structure and ground state.", "Started from a learned potential's guess instead, DFT relaxes the crystal into another form, with space group P2_1/m and 49.18 Å³ per atom, which is 6 meV per atom lower.", "Another structure of this formula, one from Alexandria in space group Cm, lies 36 meV per atom below the crystal."]}, "run_times": {"this_property": ["Our DFT code, r²SCAN single point with density of states, 2 runs (10 atoms, 120 k-points, 640-point k-mesh for the density of states): 53 to 65 s each on 16 vCPUs (Intel Xeon).", "Of these, the runs added for the analysis of the shells (methods run: r²SCAN) used 14 vCPU-minutes.", "Of these, the runs added for the analysis of the Fermi level (methods run: r²SCAN) used 17 vCPU-minutes.", "A calculation may also rest on runs that weren't added for it."]}}